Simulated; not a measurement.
{"material": "amorphous Ti₄₇Si₃₁Nb₂₂ oxide", "nominal_atomic_percent": {"Nb": 7.07, "O": 67.85, "Si": 9.97, "Ti": 15.11}, "how_its_cells_were_made": "The learned potential PET-MAD-S 1.6 cooled 6 melts of about 100 atoms (starting temperature 3600 to 4000 K) at 79 to 87 K/ps, with its pressure corrected to DFT's, to 45% of their starting temperature, and then to 300 K in a few ps. VASP, in r²SCAN+rVV10 without spin, then relaxed each glass's atoms and volume at 0 K. Springs kept the hot anions from pairing. So fast a quench leaves more disorder than a real glass has, and the composition may really crystallise or unmix.", "cell": "Number 4 of 6. One cell's values scatter about the glass's.", "atoms_in_the_cell": {"Nb": 6, "O": 67, "Si": 10, "Ti": 16}, "structure": {"method": "A learned potential's quench, last relaxed in r²SCAN+rVV10 by our DFT code.", "cubic_cell_side_angstrom": 11.02, "positions_angstrom": {"Nb": [[2.67, 10.86, 1.74], [10.82, 4.2, 1.39], [5.44, 7.71, 4.33], [4.34, 7.18, 7.77], [9.3, 0.94, 4.81], [5.28, 0.68, 3.32]], "O": [[9.47, 6.72, 4.37], [2.07, 9.23, 2.34], [8.06, 9.39, 9.91], [8.86, 5.99, 9.63], [8.99, 4.76, 0.9], [10.47, 4.66, 3.2], [8.28, 9.22, 6.79], [2.81, 6.91, 6.82], [5.57, 8.21, 6.31], [1.5, 3.51, 2.1], [6.57, 4.21, 5.56], [7.64, 0.47, 5.37], [3.84, 0.56, 8.58], [1.86, 9.58, 5.82], [10.07, 2.31, 5.86], [0.76, 0.74, 7.03], [10.53, 2.39, 0.66], [1.76, 7.84, 11.0], [1.41, 1.85, 9.5], [3.33, 11.01, 3.94], [1.45, 2.18, 4.85], [3.49, 10.4, 10.85], [5.65, 8.61, 0.1], [3.73, 8.48, 4.42], [7.41, 8.25, 4.74], [5.43, 2.11, 4.4], [6.49, 1.33, 1.96], [8.94, 0.95, 8.61], [5.04, 5.99, 4.58], [1.25, 0.91, 2.58], [10.59, 5.39, 7.13], [5.21, 2.8, 0.11], [7.77, 4.04, 7.9], [3.52, 5.27, 0.64], [5.87, 10.09, 4.19], [4.69, 10.28, 1.84], [6.54, 5.33, 10.91], [5.77, 4.31, 2.47], [7.96, 7.27, 0.74], [1.19, 3.26, 7.25], [4.3, 10.47, 6.24], [3.69, 1.58, 2.22], [5.97, 0.26, 10.67], [4.41, 9.0, 8.49], [1.66, 9.82, 8.65], [6.35, 10.58, 7.69], [3.69, 6.62, 9.39], [9.52, 1.18, 2.97], [0.89, 7.02, 8.67], [10.27, 10.51, 5.34], [3.49, 3.81, 4.08], [7.56, 9.52, 1.64], [5.9, 7.5, 2.47], [1.27, 10.96, 0.32], [0.62, 5.41, 0.36], [8.03, 6.23, 6.76], [10.71, 8.02, 6.36], [1.94, 4.47, 9.4], [5.57, 5.7, 7.56], [10.29, 9.57, 8.4], [10.38, 8.34, 10.96], [10.37, 3.45, 9.17], [0.99, 6.05, 4.92], [9.53, 0.24, 0.07], [0.29, 7.05, 2.56], [10.41, 9.8, 1.93], [7.73, 2.27, 10.77]], "Si": [[1.02, 3.28, 8.86], [4.72, 10.44, 7.83], [6.71, 8.18, 1.27], [6.34, 1.68, 0.38], [5.04, 10.1, 0.25], [10.85, 6.11, 3.81], [6.89, 5.01, 6.9], [3.26, 9.88, 5.1], [8.09, 5.79, 0.04], [0.66, 2.15, 6.22]], "Ti": [[8.5, 10.18, 8.41], [9.33, 1.87, 10.11], [9.01, 9.51, 0.5], [10.72, 0.66, 1.62], [6.69, 9.82, 5.91], [2.39, 2.58, 3.31], [5.18, 4.5, 0.78], [2.33, 5.93, 10.47], [2.29, 0.24, 9.55], [0.85, 6.63, 6.66], [0.63, 8.47, 9.55], [0.65, 8.39, 1.47], [8.79, 7.58, 5.79], [9.33, 4.88, 8.29], [5.26, 4.08, 4.2], [0.39, 10.0, 6.8]]}}, "density": {"method": "The volume that VASP's r²SCAN+rVV10 gave after the learned potential's quench.", "known_error": "It was 4% from the measured density (root mean square) in 45 oxide glasses and dense films.", "g_per_cm3": 3.32}, "thermal_conductivity": {"method": "Calculated by the harmonic theory of Allen and Feldman, in r²SCAN+rVV10 without spin, by our plane-wave PAW DFT code. That relaxed the cell's atoms again at its volume, to 0.003 eV/Å, and found its force constants by perturbation theory, at 500 eV and Γ. They were interpolated to 4×4×4 wavevectors, with the long-ranged forces of the Born charges. A mode's diffusivity sums its couplings to the others by the heat flux, and we gave that sum's delta function a Gaussian's standard deviation of 1.3 meV, which is four spacings of the lower half of the modes. The modes have Bose–Einstein statistics, and the structure is frozen at every temperature. Anharmonicity, the long free paths of sound waves, any electrons' heat and a film's interfaces are left out.", "known_error": "It usually reads low, and it failed its check on films. For about 55 bulk oxide glasses at room temperature, it gave a median 0.8 of the measured value, and 0.65 to 1.1 for eight in ten. About a quarter of those were measured as diffusivities, which we multiplied by our own heat capacities. For 19 oxide and nitride films the median was 0.8 too, but that range was 0.5 to 1.6, and it predicted the changes between one laboratory's films no better than assuming none. In–Zn and In–Ga–Zn oxides read 0.45 to 0.75, and no oxide of Hf or Zr could be checked. Other temperatures are nearly unchecked, and the cold values can be much lower still, as Si₃N₄'s was at 100 K.", "at_300_k_w_per_m_k": 0.851, "along_x_y_and_z_at_300_k_w_per_m_k": [0.879, 0.78, 0.894], "by_temperature_w_per_m_k": {"100 K": 0.415, "150 K": 0.58, "200 K": 0.698, "250 K": 0.785, "300 K": 0.851, "400 K": 0.94, "500 K": 0.994, "600 K": 1.03}}, "dielectric_response": {"method": "Perturbation theory in r²SCAN+rVV10 by our DFT code, on a shifted 2×2×2 mesh, with the ions' part from the harmonic modes at Γ. One soft mode can dominate that part in a cell.", "known_error": "These weren't themselves checked against measurements. In 356 oxide cells both constants were a median 2% above those of a method in VASP, whose static constant erred by about 25% against measured oxides. That one was 1.6 to 1.8 times too high for five of nine films with much La or Zr, and only 0.4 to 0.6 of the four highest measured constants, those of Nb₂O₅, SrTa₂O₆, LaLuO₃ and a bismuth borate.", "electronic_dielectric_constant": 3.83, "static_dielectric_constant": 13.7, "mean_born_charges_e": {"Nb": 5.41, "O": -2.22, "Si": 3.95, "Ti": 4.78}}, "run_times": ["r²SCAN+rVV10 relaxation, perturbation theory with a field and Allen–Feldman sums in our DFT code (99 atoms): 497 s on 16 vCPUs (AMD EPYC)."]}